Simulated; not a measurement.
{"step": "CH3NC(CH3)(O)NCH3* → CH3NC(CH3)O* + CH3N*", "face": "Ru(10-15)", "about": "Part of a network of reactions for the thermal atomic layer deposition of Ru on itself. The slab was cut from the crystal at rev-vdW-DF2's lattice (a = 2.711, c = 4.276 Å), and is 7.2 Å thick, with its lowest 50% of atoms held. It has narrow (0001) terraces, between steps of both close-packed sorts. In rev-vdW-DF2's tests of this slab with Cl, CO and an adatom, a finer k-mesh than the energies' moved an energy of adsorption by up to 0.01 eV (0.6%), a wider cell (where the site was the same) by 0.01 eV (0.6%), and more held layers by 0.13 eV (7.0%), where the percentages are of those energies' mean size.", "method": "Plane-wave PAW DFT in our DFT code. rev-vdW-DF2 made the structures and vibrations, from starts that learned potentials proposed, and r²SCAN+rVV10, optB88-vdW and RPBE are single points on those structures. optB88-vdW is close kin to rev-vdW-DF2, so their agreement shows little, and RPBE has no dispersion, so it binds large fragments too weakly. A star marks what is adsorbed. Each fragment is alone in its cell on a clean face, where a film that grows is crowded and rough. Energies are electronic, with no zero-point energy unless they say so. The slab is Ru80, with its lowest 40 atoms held, in a cell of 1.35 nm² by 25 Å, with a dipole correction. Its k-mesh is 2×2 shifted for structures and 3×3 for energies, which are extrapolated from a Gaussian smearing of 0.2 eV. Each energy had a search for lower electronic states. rev-vdW-DF2's also tested for a magnet, and the other methods have spin only where it found one. Wavenumbers are with the slab held still, so by the reduced mass the stretch of a bond to one of its atoms is too low, by up to about half where that atom is much the lighter. Reactants and products are each at their lowest found, and apart, from runs that aren't among those timed here. Atoms count as bonded within 1.22 times the sum of their covalent radii plus 0.1 Å, and hollows of different stacking aren't told apart.", "search": "The learned potential PET-MAD began 18 scans and 40 guesses with the bonds half made, and refined the lowest, which it also tried at 24 other places. Another learned potential climbed from 32 copies of the lowest tops. DFT tried 3 of the lowest paths, and a lower one may exist. Moves between sites and conformers are taken to be faster than the step. One calculator jumped between all these structures, which is the likely cause of any warning on its trajectory's energy.", "known_errors": ["Against 15 barriers of small molecules on Ru, Rh, Ir and NiAl, derived from measurements (three are those of functionals that match molecular beams, one of them RPBE), the mean absolute error was 0.41 eV (46% of the mean size) in rev-vdW-DF2, 0.50 (55%) in r²SCAN+rVV10, 0.35 (39%) in optB88-vdW and 0.16 (18%) in RPBE. On average rev-vdW-DF2 put the 7 from the gas 0.56 eV (77%) too low, the 5 splittings on the surface 0.29 eV (31%) too low and the 3 recombinations 0.28 eV (22%) too high. In rev-vdW-DF2, 29 differences between them of over 0.2 eV (0.87 on average) were 58% off, and 86% had the right sign. So rev-vdW-DF2 missed our pass mark (0.2 eV and 25%, with differences under 50% off and 85% right in sign). RPBE met it. Trends between faces are barely tested. No measured case had a halogen, a precursor or a large ligand, or was on Mo or a silicide.", "A random 162 steps were searched again on PET-MAD alone, about three times as hard and from another seed. In rev-vdW-DF2 its top was over 0.1 eV lower (about 14% of a typical barrier) in 24, and that much higher in 11. Only 10 of the lower ones were converged saddles that lead to the products, and those were at most 0.5 eV lower.", "As a test of the program alone, VASP made r²SCAN+rVV10 single points on the same structures for 1099 steps of smaller fragments without spin. Its barriers differed from our DFT code's by a mean 0.004 eV (0.6% of their mean size), and by at most 0.03."], "outcome": "The top is a saddle that was converged on DFT's forces, with a negative curvature along its mode. DFT relaxations from its two sides gave the structures before and after it. Those could stop at 0.05 eV/Å, so either may be a shelf and no true minimum.", "top_above_the_reactants_eV": {"rev-vdW-DF2": 0.51, "r²SCAN+rVV10": 0.61, "optB88-vdW": 0.49, "RPBE": -0.01, "range": "0.62 eV, 153% of their mean size (0.12 eV without RPBE)"}, "reaction_energy_eV": {"rev-vdW-DF2": -1.43, "r²SCAN+rVV10": -1.34, "optB88-vdW": -1.47, "RPBE": -2.4, "range": "1.06 eV, 64% of their mean size (0.13 eV without RPBE)", "signs": "agree"}, "rates": {"about": "By transition-state theory, at kT/h over the highest in free energy of the top and the two sides, with no tunnelling, diffusion or count of equivalent paths. Where two fragments meet, a constant is per site, and is to be multiplied by both coverages. The adsorbate's atoms vibrate harmonically on a rigid slab, with imaginary modes and those under 50 cm⁻¹ raised to that, which understates the entropy of what is loosely bound.", "°C": [200, 300, 400], "forward": {"rev-vdW-DF2_zero_point_change_to_the_top_eV": -0.07, "rev-vdW-DF2_prefactor_over_the_top_at_300_°C_per_s": "6.1e+13", "log10_rate_constant_per_s": {"rev-vdW-DF2": [8.9, 9.9, 10.5], "r²SCAN+rVV10": [7.9, 9.0, 9.8], "optB88-vdW": [9.2, 10.1, 10.7], "RPBE": [13.0, 13.1, 13.1], "range": [5.1, 4.1, 3.3], "range_without_RPBE": [1.3, 1.1, 0.9]}}, "backward": {"rev-vdW-DF2_zero_point_change_to_the_top_eV": -0.03, "rev-vdW-DF2_prefactor_over_the_top_at_300_°C_per_s": "1.6e+11", "log10_rate_constant_per_s": {"rev-vdW-DF2": [-9.1, -5.6, -3.1], "r²SCAN+rVV10": [-9.3, -5.7, -3.2], "optB88-vdW": [-9.3, -5.7, -3.2], "RPBE": [-15.4, -10.9, -7.7], "range": [6.3, 5.3, 4.6], "range_without_RPBE": [0.2, 0.1, 0.1]}}}, "in_rev-vdW-DF2": {"apart": {"CH3NC(CH3)(O)NCH3*": "N to 2 Ru (×2); O to 1 Ru", "CH3N*": "N to 3 Ru", "CH3NC(CH3)O*": "N to 1 Ru; O to 1 Ru"}, "along_the_path": {"before": {"eV_against_the_top_on_the_structures_mesh": -0.15, "parting_C6–N12_Å": 1.56, "bonded": "N to 2 Ru (×2); O to 1 Ru"}, "top": {"eV_against_the_top_on_the_structures_mesh": 0.0, "parting_C6–N12_Å": 1.93, "bonded": "N to 2 Ru (×2); O to 1 Ru"}, "after": {"eV_against_the_top_on_the_structures_mesh": -0.93, "parting_C6–N12_Å": 3.27, "bonded": "N to 2 Ru (×2); O to 1 Ru"}}, "at_the_top": {"bonds_to_the_slab_Å": {"N5–Ru(s)": [2.09, 2.24], "O11–Ru(s)": [2.06], "N12–Ru(s)": [1.99, 2.07]}, "own_bonds_Å": {"C1–N5": 1.47, "N5–C6": 1.47, "C6–C7": 1.51, "C6–O11": 1.29, "N12–C13": 1.46}, "bader_charge_e": -1.06, "bader_charges_e": {"C1": 0.31, "N5": -0.96, "C6": 1.12, "C7": 0.03, "O11": -1.1, "N12": -0.91, "C13": 0.3}, "work_function_eV": {"clean": 4.87, "with_it": 4.08}, "d_band_centre_of_the_bonded_atoms_when_clean_eV": -1.45, "largest_move_of_a_slab_atom_Å": 0.12, "wavenumbers_cm-1": "367i 95 121 125 158 172 207 215 230 253 297 308 341 380 412 440 545 574 575 725 952 989 1005 1050 1058 1065 1074 1091 1143 1324 1342 1349 1370 1400 1410 1417 1428 1435 1454 2648 2884 2916 2943 2953 2958 2971 3027 3057", "structure_Å": "C1 0.00 0.00 2.34; H2 -0.34 0.94 1.82; H3 -0.81 -0.33 3.01; H4 0.86 0.34 2.94; N5 0.40 -1.02 1.36; C6 0.87 -2.29 1.92; C7 1.06 -2.42 3.41; H8 0.19 -2.08 3.99; H9 1.27 -3.47 3.63; H10 1.93 -1.82 3.71; O11 1.77 -2.90 1.22; N12 -0.75 -3.24 1.49; C13 -1.79 -3.33 2.51; H14 -2.73 -3.74 2.10; H15 -2.03 -2.34 2.93; H16 -1.46 -3.99 3.34; Ru(s) 0.96 -0.33 -0.69; Ru(s) -1.03 -1.78 0.04; Ru(s) 1.30 -3.01 -0.78; Ru(s) -0.70 -4.62 0.06"}}, "run_times": ["a search for a fragment's poses with the learned potential PET-MAD (96 atoms): 1,744 s on 16 vCPUs (Intel Xeon).", "a search for a step's saddles with the learned potential PET-MAD (96 atoms): 1,272 s on 16 vCPUs (AMD EPYC).", "rev-vdW-DF2 search for a saddle and its ends in our DFT code, with the learned potential PET-MAD choosing the steps, 2 runs (96 atoms): 565 to 1,371 s each on 16 vCPUs (AMD EPYC, Intel Xeon).", "rev-vdW-DF2 relaxation of a slab in our DFT code (80 atoms): 45 s on 16 vCPUs (AMD EPYC).", "rev-vdW-DF2 single point on a slab in our DFT code, with a search for lower electronic states, 3 runs (80 to 96 atoms): 31 to 530 s each on 16 vCPUs (AMD EPYC).", "r²SCAN+rVV10 single point on a slab in our DFT code, with a search for lower electronic states, 2 runs (80 to 96 atoms): 170 to 263 s each on 16 vCPUs (AMD EPYC).", "optB88-vdW single point on a slab in our DFT code, with a search for lower electronic states, 2 runs (80 to 96 atoms): 45 to 137 s each on 16 vCPUs (AMD EPYC, Intel Xeon).", "RPBE single point on a slab in our DFT code, with a search for lower electronic states, 2 runs (80 to 96 atoms): 39 to 67 s each on 16 vCPUs (AMD EPYC).", "searches for saddles and their ends with a learned potential, and not DFT (96 atoms): 44 s on one shared H100.", "rev-vdW-DF2 force constants of an adsorbate by finite differences in our DFT code, 3 runs (96 atoms): 705 to 1,370 s each on 16 vCPUs (AMD EPYC)."]}